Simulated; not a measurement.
{"material": "amorphous Sb₁₅Si₁₅Se₇₀", "nominal_atomic_percent": {"Sb": 15.0, "Se": 70.0, "Si": 15.0}, "how_its_cells_were_made": "A learned potential (a NEP) cooled 6 melts of about 100 atoms (starting temperature 1200 K) at 0.7 K/ps, under 0.3 GPa, and another, PET-MAD, annealed them. VASP, in r²SCAN+rVV10 without spin, then relaxed each glass's atoms and volume at 0 K. The melts were cooled under a load, which was chosen to bring six trial glasses near their measured densities. So fast a quench leaves more disorder than a real glass has, and the composition may really crystallise or unmix.", "cell": "Number 3 of 6. One cell's values scatter about the glass's.", "atoms_in_the_cell": {"Sb": 14, "Se": 68, "Si": 15}, "structure": {"method": "A learned potential's quench, last relaxed in r²SCAN+rVV10 by our DFT code.", "cubic_cell_side_angstrom": 14.325, "positions_angstrom": {"Sb": [[9.71, 4.25, 0.95], [9.56, 14.07, 9.8], [7.33, 5.75, 4.78], [14.12, 0.73, 5.13], [8.24, 7.15, 10.06], [6.59, 10.46, 9.11], [3.87, 2.54, 9.44], [14.18, 10.62, 8.94], [5.53, 2.08, 5.63], [1.39, 6.16, 0.19], [5.56, 2.44, 13.45], [0.41, 12.22, 13.91], [5.55, 13.43, 12.13], [2.79, 7.3, 3.99]], "Se": [[7.01, 5.33, 7.49], [12.38, 11.45, 13.25], [7.93, 12.55, 7.82], [9.03, 4.21, 12.73], [12.97, 9.23, 7.05], [1.54, 13.75, 7.93], [4.91, 8.09, 7.14], [8.65, 9.09, 8.4], [2.14, 9.35, 9.27], [6.55, 12.95, 0.23], [8.88, 1.85, 1.49], [1.57, 2.9, 10.66], [10.99, 11.9, 9.87], [6.88, 1.78, 8.15], [13.9, 14.14, 11.01], [0.99, 9.01, 2.96], [7.04, 8.86, 3.69], [4.47, 4.98, 4.92], [12.27, 6.11, 12.23], [12.9, 9.07, 10.63], [7.31, 12.44, 3.49], [11.89, 3.14, 10.45], [4.91, 4.23, 11.56], [6.97, 4.96, 1.78], [13.95, 3.04, 6.35], [7.24, 1.12, 11.96], [11.56, 13.64, 6.62], [9.8, 14.11, 5.1], [12.34, 4.19, 3.31], [1.23, 12.55, 11.33], [7.62, 11.47, 11.37], [2.36, 3.74, 14.28], [6.57, 9.21, 0.1], [13.48, 6.23, 3.23], [4.63, 13.35, 9.56], [10.26, 8.57, 1.84], [0.11, 0.58, 14.14], [1.3, 12.16, 6.16], [5.4, 1.59, 2.92], [1.33, 5.24, 3.21], [9.93, 6.77, 5.01], [3.63, 7.37, 0.87], [3.7, 0.73, 13.0], [10.72, 12.37, 1.89], [5.86, 8.26, 10.88], [1.72, 1.11, 3.39], [10.82, 6.44, 8.71], [3.25, 4.91, 8.43], [12.11, 3.12, 0.04], [1.44, 7.28, 6.23], [1.9, 6.44, 11.92], [10.16, 10.43, 5.16], [1.41, 9.72, 13.63], [4.02, 11.3, 12.53], [11.26, 1.02, 8.14], [6.61, 10.78, 4.99], [9.35, 10.61, 1.06], [11.86, 3.75, 5.56], [5.11, 13.76, 5.97], [12.52, 0.79, 3.07], [9.29, 8.31, 12.2], [3.19, 10.76, 5.9], [10.61, 0.32, 12.21], [0.32, 12.18, 2.17], [14.15, 5.97, 8.87], [8.04, 3.17, 4.81], [2.36, 1.5, 7.18], [3.94, 10.92, 1.99]], "Si": [[5.24, 11.1, 0.14], [6.15, 14.0, 7.98], [9.35, 8.65, 3.95], [9.58, 12.19, 3.84], [11.3, 4.04, 12.5], [12.34, 5.34, 10.09], [4.83, 5.75, 7.04], [2.75, 8.86, 7.15], [11.99, 12.97, 11.61], [0.15, 0.13, 2.04], [12.72, 7.79, 8.75], [7.29, 9.34, 12.29], [2.63, 4.33, 12.09], [7.21, 2.88, 2.64], [2.47, 9.31, 1.27]]}}, "density": {"method": "The volume that VASP's r²SCAN+rVV10 gave after the learned potential's quench.", "known_error": "It was about 4% under the measured density in 32 chalcogenide glasses and films.", "g_per_cm3": 4.23}, "thermal_conductivity": {"method": "Calculated by the harmonic theory of Allen and Feldman, in r²SCAN+rVV10 without spin, by our plane-wave PAW DFT code. That relaxed the cell's atoms again at its volume, to 0.003 eV/Å, and found its force constants by perturbation theory, at 300 eV and Γ. They were interpolated to 4×4×4 wavevectors. The long-ranged forces of the Born charges are left out in this cell, where the filled and empty levels at that k-point, which may be a defect's, lie within 0.5 eV, and the levels there are smeared by 0.05 eV. A mode's diffusivity sums its couplings to the others by the heat flux, and we gave that sum's delta function a Gaussian's standard deviation of 0.42 meV, which is four spacings of the lower half of the modes. The modes have Bose–Einstein statistics, and the structure is frozen at every temperature. Anharmonicity, the long free paths of sound waves, any electrons' heat and a film's interfaces are left out.", "known_error": "It usually reads low, and it failed its check on changes. For about 35 chalcogenide glasses and films at room temperature, it gave a median of about 0.75 of the measured value, and 0.6 to 1.15 for eight in ten. Most bulk selenides read about 0.7, as did Ge₂Sb₂Te₅, the best-measured film, while one laboratory's films and two Te-rich glasses mostly read high. It followed the changes among bulk Ge–Ga–Se glasses, but among like tellurides it did worse than assuming none. Other temperatures are unchecked, and many such glasses soften or crystallise below 600 K.", "at_300_k_w_per_m_k": 0.139, "along_x_y_and_z_at_300_k_w_per_m_k": [0.11, 0.151, 0.156], "by_temperature_w_per_m_k": {"100 K": 0.127, "150 K": 0.134, "200 K": 0.137, "250 K": 0.138, "300 K": 0.139, "400 K": 0.14, "500 K": 0.141, "600 K": 0.141}}, "run_times": ["r²SCAN+rVV10 relaxation, perturbation theory and Allen–Feldman sums in our DFT code (97 atoms): 838 s on 16 vCPUs (AMD EPYC)."]}